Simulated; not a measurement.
{"formula": "LiMgAsO4", "space_group": "Pnma", "property": "dielectric response", "method": {"name": "r²SCAN perturbation theory, at 0 K", "program": "dft", "known_error": "In our tests against measurements, in r²SCAN, electronic permittivities of main-group and closed-shell compounds were typically 4% too high (65 crystals), and static ones under 20 were 4% off (85, mostly measured at room temperature)."}, "notes": ["The indices and the reflectance, at normal incidence, hold well below the gap and above the vibrations, and the polarisability is by Clausius and Mossotti's relation. A single permittivity is a mean over directions, and the single index and the reflectance follow from the mean electronic permittivity. The principal indices are listed lowest first, and the birefringence is their spread.", "Tensors have x along a and y in the plane of a and b, and a Born tensor is that of the atom at its site's listed position, with a row for each direction of the field. An element's sites are numbered in the structure's order.", "The listed frequencies are harmonic, at Γ and transverse, with each degenerate set given once. Stability away from Γ wasn't calculated.", "The remaining notes are on the crystal's structure and ground state.", "The gap in r²SCAN is typically 20 to 30% too narrow, by our tests."], "structure": {"cell": {"a": 10.404, "b": 5.958, "c": 4.866}, "sites": [["Li", "4a", 0, 0, 0], ["Mg", "4c", 0.2257, 0.25, 0.4921], ["As", "4c", 0.4063, 0.25, 0.9325], ["O", "4c", 0.0555, 0.25, 0.7046], ["O", "4c", 0.4026, 0.25, 0.2766], ["O", "8d", 0.1701, 0.531, 0.2773]], "relaxed_in": "r²SCAN", "starting_structure": "a calculated one from the Materials Project"}, "values": {"static_permittivity": 7.73, "electronic_permittivity": 2.86, "ionic_permittivity": 4.88, "refractive_index": 1.69, "principal_refractive_indices": [1.674, 1.677, 1.72], "birefringence": 0.046, "reflectance_below_the_gap": 0.066, "electronic_polarisability_Å3_per_formula_unit": 6.88, "static_permittivity_tensor": [[8.15, 0, 0], [0, 7.58, 0], [0, 0, 7.48]], "electronic_permittivity_tensor": [[2.81, 0, 0], [0, 2.8, 0], [0, 0, 2.96]], "born_charges_e": [{"site": "Li", "mean": 1.1, "tensor": [[0.9, -0.24, 0.07], [-0.18, 1.06, -0.12], [-0.07, 0.08, 1.33]]}, {"site": "Mg", "mean": 2.17, "tensor": [[2.4, 0, 0.09], [0, 2.11, 0], [-0.1, 0, 1.99]]}, {"site": "As", "mean": 3.19, "tensor": [[3.07, 0, 0.03], [0, 3.27, 0], [0.09, 0, 3.23]]}, {"site": "O1", "mean": -1.59, "tensor": [[-2.05, 0, -0.13], [0, -1.36, 0], [-0.03, 0, -1.36]]}, {"site": "O2", "mean": -1.6, "tensor": [[-1.31, 0, 0.08], [0, -1.28, 0], [0.17, 0, -2.22]]}, {"site": "O3", "mean": -1.63, "tensor": [[-1.51, 0.23, 0.2], [0.35, -1.9, -0.1], [0.2, -0.02, -1.49]]}], "infrared_active_frequencies_cm-1": [128, 128, 174, 200, 207, 213, 254, 261, 273, 283, 283, 315, 324, 332, 344, 349, 368, 372, 400, 406, 426, 432, 434, 439, 469, 473, 526, 550, 777, 820, 824, 833, 851, 868, 903], "permittivity_that_each_adds": [0.0, 0.04, 0.0, 0.69, 0.0, 0.07, 0.0, 0.2, 0.01, 0.02, 0.18, 0.45, 0.03, 0.59, 0.11, 0.14, 0.75, 0.71, 0.02, 0.04, 0.0, 0.16, 0.0, 0.07, 0.07, 0.0, 0.06, 0.02, 0.18, 0.03, 0.01, 0.1, 0.1, 0.0, 0.0], "other_optical_frequencies_cm-1": [83, 105, 117, 138, 141, 148, 151, 157, 159, 164, 207, 246, 249, 264, 266, 273, 275, 280, 289, 309, 320, 327, 337, 342, 368, 383, 389, 396, 403, 411, 435, 442, 454, 469, 503, 518, 532, 778, 804, 807, 811, 821, 826, 830, 853, 865], "highest_polar_longitudinal_frequency_cm-1": 922}, "ground_state": {"method": "r²SCAN", "program": "dft", "energy_above_hull_meV_per_atom": 3, "magnetic_order": "none"}, "notes_on_the_results": {"notes": ["Of the 4.88 that the ions add to the mean permittivity, 0.75 comes from the vibration at 368 cm⁻¹ (kinetic energy 40% O, 37% Mg and 21% Li), 0.71 from that at 372 cm⁻¹ (43% Li, 34% O and 24% Mg) and 0.69 from that at 200 cm⁻¹ (77% Li and 15% O). The polar vibrations' mean frequency, weighted by what each adds and taken over inverse squares, is 310 cm⁻¹. That leaves out those under 200 cm⁻¹, which together add only 0.05.", "The lowest optical vibration's kinetic energy is 42% As, 30% O and 21% Li, and the highest one's 78% O and 20% As.", "The structure's symmetry forbids piezoelectricity."]}, "run_times": {"this_property": ["r²SCAN DFPT Γ-point phonons, permittivity and Born charges with their ground state (28 atoms, 36 k-points, further k-points of its own for the field's response): 58 s on 16 vCPUs (AMD EPYC)."]}}